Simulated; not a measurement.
{"formula": "Tl2CeTmSe4", "space_group": "P2/m", "property": "a calculation that gave no result", "of": {"calculation": "an absorption spectrum", "settings": {"gap": "HSE06", "wavelength": 589, "thickness": 500}}, "method": {"name": "an absorption spectrum, for the crystal as relaxed in r²SCAN+rVV10", "program": "our DFT code"}, "notes": ["The remaining notes are on the crystal's structure and ground state.", "Tm is calculated as trivalent, with its 4f electrons held in the core, so their moment and levels are left out. Its PAW file is pslibrary's, regenerated with an added f projector that was set by agreement with VASP.", "r²SCAN leaves the 4f electron of trivalent Ce at the Fermi level, which can make an insulator a metal. A partly filled 4f shell has several states in r²SCAN, and a calculation can end in one that is up to 0.1 eV per atom above the lowest. Tm's empty 4f level may really lie below the conduction band, and narrow the gap.", "The ground state leaves out spin–orbit coupling, which may narrow its gap.", "r²SCAN+rVV10 can choose the wrong magnetic order, or give one to a crystal that really has none."], "caution": "The crystal's structure or ground state is in some doubt; see the notes after the results.", "structure": {"cell": {"a": 7.292, "b": 4.197, "c": 8.034, "beta": 107.45}, "sites": [["Tl", "1a", 0, 0, 0], ["Tl", "1e", 0.5, 0.5, 0], ["Ce", "1f", 0, 0.5, 0.5], ["Tm", "1g", 0.5, 0, 0.5], ["Se", "2m", 0.2495, 0, 0.7102], ["Se", "2n", 0.277, 0.5, 0.2952]], "relaxed_in": "r²SCAN+rVV10", "starting_structure": "a calculated one from the Alexandria database"}, "ground_state": {"method": "r²SCAN+rVV10", "program": "our DFT code", "energy_above_hull_meV_per_atom": 10, "magnetic_order_without_the_4f_moments_of_Tm": "ferromagnetic", "kind_of_order_is_decided_in_this_method": false}, "notes_on_the_results": {"notes": ["The electrons settled in another state when the spectrum was calculated.", "The remaining notes are on the crystal's structure and ground state.", "The magnetic order is undecided, since the states that were compared may fill their orbitals differently.", "Beside the open 4f shell of trivalent Ce, the gap in r²SCAN+rVV10 usually opens at the 4f levels, and one of this size was typically a third of HSE06's in our tests."]}, "run_times": {"this_calculation": ["Our DFT code, r²SCAN+rVV10 single point with independent-particle optics (8 atoms, 168 k-points, 1 k-point for the optics, 31 empty bands, spin-polarised): 71 s on 16 vCPUs (Intel Xeon)."]}}